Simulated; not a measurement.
{"formula": "Pb2O3", "space_group": "Cmcm", "property": "phonon spectrum", "method": {"name": "harmonic phonons by finite displacements in r²SCAN+rVV10", "program": "The DFT code for the forces and phonopy 4.13 for the interpolation, with our own scripts for the force constants and sums", "known_error": "In our tests of r²SCAN on insulators without moments, the highest optical frequency at Γ, without any longitudinal shift, was typically 1.3% from the measured one (91 crystals) and the entropy at 298 K 1.2% (62), with nine in ten within about 6 and 4%, but one soft polar mode was 30% too low."}, "notes": ["The force constants are from frozen waves at 6 distinct wavevectors, on a superlattice that is at least 6 Å across.", "The LO–TO splitting is from Born charges and ε∞ found by perturbation theory with r²SCAN.", "The optical frequencies at Γ are without the shift of the longitudinal modes.", "The sums over the modes are given whether or not the crystal survives to each temperature, and leave out anharmonicity and thermal expansion.", "An instability between the calculated wavevectors could be missed, as could a weak one to a uniform strain.", "The Debye temperature is that of a Debye spectrum with the same mean frequency, and can lie far from the usual one, which rests on the sound waves.", "The dispersion's lines are in the reciprocal axes of the conventional cell, and run from Γ up to the wave that doubles the primitive cell. A point with * is interpolated, which is least sure for the lowest branches, and can make a real mode imaginary. At ζ = 0 the longitudinal modes have their shift for that direction. On a superlattice under 10 Å across, a low mode with * can be off by half or more, as one was in our test of HfVGe. Here the interpolation may well make the lowest modes too soft.", "Wavevectors q are in the reciprocal axes of the conventional cell. After ≡ comes the shortest equivalent one.", "The vibrations are calculated without spin–orbit coupling, which can shift them with such heavy atoms.", "The remaining notes are on the crystal's structure and ground state.", "The gap in r²SCAN+rVV10 is typically 20 to 30% too narrow, by our tests."], "caution": "Some of these results are doubtful; see the notes after them.", "structure": {"cell": {"a": 3.341, "b": 11.045, "c": 8.15}, "sites": [["Pb", "4a", 0, 0, 0], ["Pb", "4c", 0, 0.2707, 0.25], ["O", "4c", 0, 0.9247, 0.25], ["O", "8f", 0, 0.3729, 0.5358]], "relaxed_in": "r²SCAN+rVV10", "starting_structure": "a calculated one from the Alexandria database"}, "values": {"has_imaginary_modes": false, "highest_frequency_cm-1": 560, "optical_frequencies_at_gamma_cm-1": [45, 54, 62, 63, 85, 86, 102, 114, 168, 198, 231, 242, 248, 271, 285, 294, 309, 339, 349, 350, 362, 378, 397, 410, 486, 507, 551], "highest_longitudinal_frequency_at_gamma_cm-1": 560, "frequencies_at_zone_boundary_cm-1": {"q = (1, 0, 0) ≡ (0, 1, 0)": [19, 43, 45, 46, 50, 56, 67, 73, 97, 109, 112, 163, 187, 224, 230, 235, 265, 274, 280, 305, 359, 363, 369, 379, 416, 420, 481, 490, 507, 550], "q = (1/2, 1/2, 0)": [20, 38, 52, 73, 76, 88, 106, 109, 124, 175, 185, 193, 201, 213, 231, 240, 299, 302, 337, 337, 345, 348, 371, 389, 436, 448, 454, 472, 510, 534], "q = (1/2, 1/2, 1/2)": [33, 33, 60, 60, 94, 94, 102, 102, 152, 152, 186, 186, 225, 225, 226, 226, 294, 294, 325, 325, 361, 361, 406, 406, 424, 424, 451, 451, 529, 529], "q = (0, 0, 1/2)": [34, 34, 43, 43, 62, 62, 69, 69, 93, 93, 142, 142, 237, 237, 263, 263, 285, 285, 311, 311, 346, 346, 371, 371, 380, 380, 456, 456, 556, 556], "q = (1, 0, 1/2) ≡ (0, 1, 1/2)": [35, 35, 44, 44, 64, 64, 70, 70, 95, 95, 132, 132, 205, 205, 243, 243, 266, 266, 294, 294, 357, 357, 374, 374, 438, 438, 452, 452, 540, 540]}, "dispersion_cm-1": {"(ζ, 0, 0)": {"ζ = 0": [0, 0, 0, 45, 54, 62, 69, 85, 86, 102, 114, 168, 198, 231, 242, 271, 285, 294, 309, 328, 339, 349, 350, 362, 397, 410, 486, 498, 507, 551], "ζ = 1/2*": [25, 35, 53, 73, 74, 90, 106, 109, 124, 178, 182, 193, 201, 214, 231, 238, 297, 317, 331, 342, 342, 348, 361, 390, 435, 448, 450, 477, 509, 534], "ζ = 1": [19, 43, 45, 46, 50, 56, 67, 73, 97, 109, 112, 163, 187, 224, 230, 235, 265, 274, 280, 305, 359, 363, 369, 379, 416, 420, 481, 490, 507, 550]}, "(0, ζ, 0)": {"ζ = 0": [0, 0, 0, 45, 54, 62, 63, 85, 86, 102, 123, 177, 198, 231, 242, 248, 271, 285, 294, 339, 342, 350, 362, 378, 397, 410, 483, 486, 507, 551], "ζ = 1/2*": [10, 30, 44, 48, 51, 65, 67, 68, 80, 108, 121, 170, 193, 227, 238, 238, 278, 279, 289, 302, 356, 359, 371, 374, 410, 412, 481, 489, 508, 550], "ζ = 1": [19, 43, 45, 46, 50, 56, 67, 73, 97, 109, 112, 163, 187, 224, 230, 235, 265, 274, 280, 305, 359, 363, 369, 379, 416, 420, 481, 490, 507, 550]}, "(0, 0, ζ)": {"ζ = 0": [0, 0, 0, 45, 62, 63, 74, 85, 86, 105, 114, 168, 231, 242, 248, 271, 285, 294, 309, 319, 339, 349, 362, 374, 378, 397, 410, 486, 551, 560], "ζ = 1/4*": [19, 22, 36, 42, 62, 63, 71, 80, 81, 108, 120, 161, 233, 240, 252, 271, 282, 291, 309, 316, 342, 348, 365, 375, 376, 388, 429, 478, 552, 559], "ζ = 1/2": [34, 34, 43, 43, 62, 62, 69, 69, 93, 93, 142, 142, 237, 237, 263, 263, 285, 285, 311, 311, 346, 346, 371, 371, 380, 380, 456, 456, 556, 556]}}, "density_of_states": {"bin_width_cm-1": 40, "percent_of_modes": [6, 12, 12, 5, 5, 11, 3, 8, 11, 8, 6, 7, 2, 5]}, "mean_frequency_cm-1": 250, "mean_frequency_by_element_cm-1": {"Pb": 103, "O": 349}, "debye_temperature_of_the_mean_frequency_K": 480, "widest_gap_cm-1": 8, "branch_groups": [{"branches": 28, "range_cm-1": [0, 498], "kinetic_energy_percent": {"O": 57, "Pb": 43}}, {"branches": 2, "range_cm-1": [506, 560], "kinetic_energy_percent": {"O": 98}}], "zero_point_energy_meV_per_atom": 46.6, "vibrational_free_energy_meV_per_atom": {"50 K": 46, "100 K": 42, "200 K": 25, "298 K": -1, "600 K": -120, "1000 K": -335}, "vibrational_entropy_J_per_K_mol_atoms": {"50 K": 4.7, "100 K": 10.7, "200 K": 21.2, "298 K": 29.2, "600 K": 45.2, "1000 K": 57.6}, "isochoric_heat_capacity_J_per_K_mol_atoms": {"50 K": 6.3, "100 K": 11.5, "200 K": 18.5, "298 K": 21.4, "600 K": 24.0, "1000 K": 24.6}, "isochoric_specific_heat_at_298_K_J_per_g_K": 0.232, "mean_on_site_force_constant_N_per_m": {"Pb": 199, "O": 126}, "rms_displacement_along_one_axis_at_298_K_Å": null, "rms_displacement_along_one_axis_at_0_K_Å": null, "rms_displacement_by_axis_at_298_K_Å": null}, "measured": ["Measured on Pb2O3 (P21/c): heat capacity 107.7 J/(mol K) (298.15 K).", "Measured on Pb2O3 (P21/c): heat capacity 107.7 J/(mol K), or 21.54 J/(K·mol of atoms) (298.15 K).", "Measured on Pb2O3 (monoclinic, P21/c): standard entropy 152 J/(mol K) (298 K)."], "ground_state": {"method": "r²SCAN+rVV10", "program": "dft", "energy_above_hull_meV_per_atom": 16, "magnetic_order": "none"}, "notes_on_the_results": {"notes": ["No mode is imaginary at the wavevectors that were calculated. Between them the interpolation dips to 37i cm⁻¹ in a few modes, which is probably its own error. Calculated directly at q = (1/6, 1/6, 0), where it gave 33i, the lowest mode is 28 cm⁻¹.", "The zone's boundary is listed only where a wave doubles the cell. The softest mode there has 94% of its kinetic energy on Pb, and moves the atoms mostly along a. Pb moves furthest.", "The displacements are unsettled and may be far off, and the sums at 50 to 200 K are less sure than the rest, since they rest on the longest waves, which the interpolation makes too soft.", "The remaining notes are on the crystal's structure and ground state.", "The crystal lies 16 meV per atom above another structure of this formula, one from the Materials Project in space group P2_1/c."]}, "run_times": {"this_property": ["r²SCAN+rVV10 single point, 2 runs (10 atoms): 16 s (192 k-points) and 26 s (144 k-points) on 4 vCPUs (AMD EPYC).", "r²SCAN+rVV10 single point, 55 runs: from 5 s (10 atoms, 192 k-points) to 50 s (60 atoms, 24 k-points) on 16 vCPUs (AMD EPYC), summing to 19 min.", "r²SCAN DFPT permittivity and Born charges with their ground state (10 atoms, 162 k-points, further k-points of its own for the field's response): 15 s on 16 vCPUs (AMD EPYC).", "phonopy, phonon spectrum and thermal properties from given force constants (10 atoms): 3 s on 4 vCPUs (AMD EPYC).", "phonopy, phonon density of states from given force constants (10 atoms): 2 s on 4 vCPUs (AMD EPYC).", "phonopy, phonon dispersion from given force constants (10 atoms): 2 s on 4 vCPUs (AMD EPYC).", "Together these used 5.2 vCPU-hours."]}}